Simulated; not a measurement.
{"formula": "Cs3TlBr6", "space_group": "P2_1/c", "property": "orbital make-up of the electronic states", "method": {"name": "r²SCAN+rVV10, with Löwdin's projections of the states", "program": "our DFT code", "known_error": "In our tests on 61 crystals, our DFT code and VASP agreed within 0.05 eV on a centre and 1 point on a share nine times in ten, but another choice of orbitals often changes a share by 10 to 60% of itself, and typically moves a centre by 0.1 eV, or by 0.3 for an early metal's d and 0.7 for a metal's p."}, "notes": ["Our DFT code projects the states on free atoms' orbitals, made orthogonal by Löwdin's method, and our own script averages over energy, so counts and shares are approximate.", "A shell's centre is the mean energy of the middle 80% of its filled states, over all its element's atoms, and its marks are the means around their 10% and 90% points. Its count includes its share of the bonds, so a formally empty shell has one too.", "Energies are from the valence-band top, and states are counted down to −17 eV. A shell may have gaps between its marks, so its centre is a mean and needn't be a level. Weight in a distant band can pull a mark far out, and the centre too.", "The shares of the highest filled and the lowest empty state are means over any states that are degenerate with them. Those within 0.3 eV can differ, since a flatter band nearby can outweigh that state.", "The rest of the states lies in shells that aren't named, such as most elements' outer s, or in no orbital, as between the atoms. Most metals' empty p shells aren't projected on, so their neighbours' counts and shares take in part of that weight.", "The empty d shell of Cs isn't projected on, so the other atoms' shares take in part of that weight.", "These states are calculated without spin–orbit coupling, which would split Br 4p, Cs 5p and Tl 6p.", "The remaining notes are on the crystal's structure and ground state.", "The gap of a halide in r²SCAN+rVV10 is typically 25 to 35% too narrow, by our tests."], "values": {"filled_shells": {"Cs 5p": {"electrons_per_atom": 6.0, "centre_eV": -6.42, "lower_mark_eV": -6.6, "upper_mark_eV": -6.3}, "Tl 6s": {"electrons_per_atom": 1.1, "centre_eV": -5.17, "lower_mark_eV": -10.5, "upper_mark_eV": -4.9}, "Tl 6p": {"electrons_per_atom": 1.4, "centre_eV": null, "lower_mark_eV": null, "upper_mark_eV": -1.8}, "Br 4p": {"electrons_per_atom": 5.5, "centre_eV": -0.71, "lower_mark_eV": -2.3, "upper_mark_eV": -0.1}}, "shares_within_0.3_eV_of_the_valence_band_top_percent": {"Br 4p": 98, "the rest": 2}, "shares_within_0.3_eV_of_the_conduction_band_bottom_percent": {"Br 4p": 53, "Tl 6s": 40, "the rest": 8}, "shares_of_the_highest_filled_state_percent": {"Br 4p": 98, "the rest": 2}, "shares_of_the_lowest_empty_state_percent": {"Br 4p": 47, "Tl 6s": 36, "the rest": 17}}, "structure": {"cell": {"a": 7.778, "b": 8.939, "c": 14.192, "beta": 122.95}, "sites": [["Cs", "2a", 0, 0, 0], ["Cs", "4e", 0.2146, 0.0901, 0.7573], ["Tl", "2d", 0.5, 0, 0.5], ["Br", "4e", 0.1561, 0.1515, 0.4574], ["Br", "4e", 0.2991, 0.7248, 0.4457], ["Br", "4e", 0.3798, 0.0308, 0.2795]], "relaxed_in": "r²SCAN+rVV10", "starting_structure": "a calculated one from the Alexandria database"}, "ground_state": {"method": "r²SCAN+rVV10", "program": "our DFT code", "energy_above_hull_meV_per_atom": 44, "magnetic_order": "none"}, "notes_on_the_results": {"notes": ["Part of Tl 6p lies far down, among the s bands, which pull its lower mark down to −13.2 eV, and can pull its centre too, which comes out at −5.57 eV, so neither is given as a value.", "The highest energy at which Cs 5p holds most of the states is −6.30 eV, and the next band begins 1.25 eV above that.", "The remaining notes are on the crystal's structure and ground state.", "Another structure of this formula, one built by analogy with a form of Cs₃LaBr₆, in space group P2_1/c too but with its atoms arranged differently, lies 43 meV per atom below the crystal."]}, "run_times": {"this_property": ["Our DFT code, r²SCAN+rVV10 single point with density of states (20 atoms, 36 k-points, 245-point k-mesh for the density of states): 87 s on 16 vCPUs (Intel Xeon)."]}}